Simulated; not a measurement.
{"formula": "Ba3MgPt2O9", "space_group": "P-3m1", "property": "lattice thermal conductivity", "of": {"temperature_K": 300}, "method": {"name": "the phonons' Boltzmann equation with three-phonon, four-phonon and isotope scattering but none by electrons or spins, and wave-like tunnelling between branches, on forces from r²SCAN", "program": "The DFT code, phono3py 4.13 and FourPhonon 1.3, with our own scripts for the force constants", "known_error": "In our tests near 300 K, some in PBEsol, crystals that were too anharmonic for this method or had imaginary modes came out at 0.3 to 4 times the measured value."}, "notes": ["The crystal is taken as perfectly ordered, and any mixing of its elements on one kind of site, as in a solid solution, would usually lower the conductivity, and greatly if their masses differ widely.", "An element's sites are numbered in the order in which the structure lists them.", "The supercells' electrons are smeared by 0.2 eV, which weakens any anomaly that comes from the Fermi surface.", "Wavevectors q are in the reciprocal axes of the conventional cell.", "The values leave out spin–orbit coupling.", "The remaining notes are on the crystal's structure and ground state.", "Without a U, r²SCAN can turn an insulating oxide or halide with moments into a metal.", "r²SCAN can give a metal moments that are too large, or that the real one lacks, and can choose the wrong order."], "caution": "Some of these results are doubtful; see the notes after them.", "structure": {"cell": {"a": 5.725, "c": 7.015}, "sites": [["Ba", "1a", 0, 0, 0], ["Ba", "2d", "1/3", "2/3", 0.334], ["Mg", "1b", 0, 0, 0.5], ["Pt", "2d", "1/3", "2/3", 0.83], ["O", "3e", 0.5, 0, 0], ["O", "6i", 0.1719, 0.8281, 0.6722]], "relaxed_in": "r²SCAN", "starting_structure": "a calculated one from the Alexandria database"}, "values": {"conductivity_W_per_m_K": null}, "ground_state": {"method": "r²SCAN", "program": "dft", "energy_above_hull_meV_per_atom": 51, "magnetic_order": "ferromagnetic"}, "notes_on_the_results": {"notes": ["The conductivity isn't settled, since at 300 K the calculated widths of its phonons are on average 10.5% of their frequencies, and we trust this perturbation theory only up to 8%. Without four-phonon scattering, whose calculated rates are unsure once they are so high, the mean width would be 3.9%. The fitted force constants give no imaginary phonon.", "The solution itself came to 1.34 W/(m K), as a mean over directions. That and the figures below may be far off, and count as no values. In our tests, crystals that were too anharmonic mostly came out at 0.4 to 0.9 times their measured conductivities, but CuI at 4 times. The force constants were fitted to the forces in 82 randomly displaced supercells, without the long-range forces of Born charges, which need a gap.", "By direction, the solution came to 1.55 W/(m K) in the plane of a and b, and 0.91 along c.", "The forces are those of the ferromagnetic state that was calculated, at 0 K. Heat that the spins carry is left out, and so is their scattering of phonons. That scattering would lower the lattice's part, above all where the spins are disordered. In r²SCAN the crystal has no gap, or one of under 0.1 eV. Heat that electrons carry, which is most of a good metal's, is left out, and so is their scattering of phonons. In our test, InAs, InSb and black phosphorus, whose calculated gaps are under 0.1 eV, came within 13% of their measured conductivities. Cu, TiC and θ-TaN came within 15% of the lattice's part in published calculations that have that scattering, but W was 4 times as high. Al was about 2 to 3.5 times as high as published even without it. TiN, HfN, TaC and NbC, which were checked for their high values, were 4 to 9 times as high as published lattice parts.", "The heat capacity is 2.61 MJ/(m³ K). In displacements as large as classical thermal motion's, the cubic forces are 18% of the harmonic ones. The strongest bonds set that figure, which says little of a loosely held atom. Over all the modes, most of which carry little heat, the phonons' widths are on average 10.5% of their frequencies, and would be 3.9% without four-phonon scattering. Four-phonon collisions make 27% of the scattering of those that carry the heat.", "Half of the heat is carried by phonons below 54 cm⁻¹, and nine tenths below 195, in a spectrum that reaches 710 and whose widest gap runs from 375 to 539. Half is carried by free paths of over 9.5 nm, in modes that hold 0.72% of the heat capacity. Half is carried by phonons that are faster than 2.7 km/s, and half by those that live longer than 3.4 ps. These medians follow whichever modes still carry the heat, so more scattering can raise them.", "By frequency, in steps of 50 cm⁻¹ from zero, the shares of the heat are 46, 33, 8, 4, 2, 2 and 3%, with 3% above 350. By branch, counted from the lowest at each wavevector, the first 6 carry 25, 33, 15, 3, 1 and 1%, and the other 39 together 22%.", "These are the 8 modes with the largest shares of the heat on this mesh of 567 wavevectors, each with its number of equivalent wavevectors, its frequency, speed and lifetime, and their joint share: branch 3 at q = (1/9, 0, 0), ×6, 41 cm⁻¹, 5.3 km/s, 10 ps, 11.9%; branch 2 at q = (1/9, 0, 0), ×6, 23 cm⁻¹, 3.1 km/s, 13 ps, 5.2%; branch 1 at q = (1/9, 0, 0), ×6, 22 cm⁻¹, 3.0 km/s, 14 ps, 4.8%; branch 2 at q = (1/9, 0, 1/7), ×6, 31 cm⁻¹, 3.1 km/s, 9.0 ps, 2.9%; branch 2 at q = (0, 1/9, 1/7), ×6, 32 cm⁻¹, 3.1 km/s, 7.7 ps, 2.5%; branch 2 at q = (1/9, 1/9, 1/7), ×12, 45 cm⁻¹, 2.9 km/s, 5.0 ps, 2.4%; branch 1 at q = (0, 1/9, 1/7), ×6, 32 cm⁻¹, 3.1 km/s, 6.4 ps, 2.1%; branch 1 at q = (1/9, 1/9, 0), ×6, 36 cm⁻¹, 2.7 km/s, 8.5 ps, 1.9%. The modes nearest Γ also stand for the longer waves that the mesh misses, so their shares, and those of the lowest frequencies, depend on the mesh. The four-phonon rates are sampled at random, so the lifetime and share of a mode that is scattered mostly that way can be far off.", "It would be 81% higher without four-phonon scattering, the same with one isotope of each element, and the same by relaxation times, which treat every collision as resisting the flow. The rise without four-phonon scattering is more than those collisions' share suggests, partly since it rests on modes with little other scattering, which are sampled coarsely. Tunnelling between modes gives 26% of it, or 0.34 W/(m K), which is left out of the shares of the heat above. Our own correction for the longest sound waves, which phono3py's mesh samples poorly, gives 11% of the conductivity. In grains of 100 nm, whose walls scatter every phonon, it is 1.18 W/(m K), or 88% as much. That includes 0.34 W/(m K) of tunnelling, which was calculated again with the walls' scattering added to the modes' widths. Of the heat in those grains, tunnelling aside, half is carried below 61 cm⁻¹ and nine tenths below 242, and the lowest three branches carry 68%. With tunnelling, the conductivity within such a grain is 1.36 W/(m K) along a, 1.36 along b and 0.83 along c. Tunnelling isn't calculated again for the mean values without four-phonon scattering and with one isotope of each element, but is held at 0.34 W/(m K).", "By the fitted force constants, the lowest optical mode at Γ is 61 cm⁻¹, moving the atoms mostly perpendicular to c, with 100% of its kinetic energy on O (85% on O1 and 15% on O2); and the lowest mode of the waves that double the cell, at A, is 33 cm⁻¹, moving the atoms mostly perpendicular to c, with 100% of its kinetic energy on O (79% on O1 and 21% on O2). Under 40 cm⁻¹ the fit can be off by tens of cm⁻¹, and can hide a weak instability. A mode can be low because its atoms are heavy, so these shares needn't show which atom is held most loosely.", "At 300 K its phonons are strongly damped. Heat then also shifts their frequencies, which is left out, and can change the value by a third or more.", "A separate calculation of its harmonic spectrum, by frozen waves, found no imaginary mode at its own wavevectors.", "The remaining notes are on the crystal's structure and ground state.", "The crystal lies 51 meV per atom above another structure of this formula, one built by analogy with a form of Ba₃MgIr₂O₉, in space group P6_3/mmc.", "The Pt ions lie on a symmetry axis and, by a rough count from the net moment, may have their d level partly filled. Uniform strains that split it led to no clearly lower state, but no run started from a Jahn–Teller distortion that alternates from ion to ion. So r²SCAN could have missed a gap that needs such a distortion, or an order of the orbitals or charges.", "The ground state's Fermi level lies about 0.3 eV below a gap of about 0.5 eV, with 2 holes between them for every 15 atoms.", "The moments vanish in a run with spin–orbit coupling, so the magnetic order that is given may exist only without it."]}, "run_times": {"this_property": ["Drawing of randomly displaced supercells: 3 s on 4 vCPUs (Intel Xeon).", "r²SCAN single point, 88 runs (spin-polarised): from 20 s (45 atoms, 30 k-points) to 3.9 min (75 atoms, 30 k-points) on 16 vCPUs, summing to 2.1 h.", "phono3py and FourPhonon, phonon Boltzmann transport with three-phonon scattering and randomly sampled four-phonon processes, after a fit of force constants to given forces (15 atoms, 567 three-phonon q-points): 4.6 min on 16 vCPUs (AMD EPYC).", "Together these used 35 vCPU-hours."]}}